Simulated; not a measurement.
{"material": "amorphous Si₇₄Y₂₆ oxynitride with 58% N", "nominal_atomic_percent": {"N": 34.32, "O": 24.85, "Si": 30.21, "Y": 10.61}, "how_its_cells_were_made": "The learned potential PET-MAD-S 1.6 cooled 6 melts of about 101 atoms (starting temperature 3700 to 4300 K) at 81 to 94 K/ps, with its pressure corrected to DFT's, to 45% of their starting temperature, and then to 300 K in a few ps. VASP, in r²SCAN+rVV10 without spin, then relaxed each glass's atoms and volume at 0 K. Springs kept the hot anions from pairing. So fast a quench leaves more disorder than a real glass has, and the composition may really crystallise or unmix.", "cell": "Number 4 of 6. One cell's values scatter about the glass's.", "atoms_in_the_cell": {"N": 35, "O": 24, "Si": 30, "Y": 11}, "structure": {"method": "A learned potential's quench, last relaxed in r²SCAN+rVV10 by our DFT code.", "cubic_cell_side_angstrom": 10.7, "positions_angstrom": {"N": [[1.7, 5.24, 4.58], [1.64, 0.57, 7.38], [9.23, 5.55, 0.93], [2.62, 2.93, 4.14], [5.7, 6.56, 3.04], [7.95, 8.07, 2.46], [1.4, 5.85, 0.4], [6.28, 3.9, 3.9], [0.61, 4.15, 2.33], [3.64, 4.89, 2.51], [7.41, 6.83, 10.68], [0.48, 9.94, 9.54], [9.3, 3.34, 4.34], [1.14, 1.73, 10.08], [6.13, 4.7, 1.14], [4.07, 4.88, 5.96], [8.64, 0.75, 10.55], [7.05, 7.32, 5.37], [10.56, 4.78, 8.83], [6.0, 9.72, 6.8], [4.82, 1.06, 3.18], [6.73, 9.62, 4.17], [7.6, 3.95, 9.87], [10.04, 9.75, 3.33], [7.0, 1.04, 8.19], [2.2, 0.08, 3.93], [6.84, 1.41, 5.31], [0.15, 7.35, 8.82], [9.03, 2.7, 1.52], [10.49, 7.19, 2.11], [8.38, 6.73, 7.91], [6.24, 2.0, 0.75], [3.87, 1.42, 5.92], [9.79, 1.47, 8.22], [7.63, 0.48, 2.56]], "O": [[8.28, 5.72, 3.67], [3.19, 10.58, 9.89], [6.33, 8.59, 9.39], [4.07, 7.38, 0.08], [5.23, 10.32, 0.75], [4.47, 8.17, 5.46], [9.44, 8.58, 0.18], [1.81, 9.7, 1.39], [1.73, 8.29, 3.59], [7.57, 4.72, 6.08], [3.48, 8.75, 8.09], [3.58, 1.84, 0.78], [4.8, 3.86, 9.71], [3.99, 8.78, 2.73], [10.46, 5.64, 6.48], [0.25, 1.57, 2.84], [3.51, 2.01, 8.62], [10.44, 7.45, 4.81], [8.82, 9.58, 8.49], [1.99, 7.31, 6.16], [6.07, 6.43, 7.84], [2.52, 5.88, 8.85], [10.56, 0.87, 5.37], [1.9, 3.22, 6.71]], "Si": [[0.8, 6.41, 5.49], [2.81, 1.44, 10.07], [7.31, 6.26, 6.66], [7.22, 6.95, 3.66], [2.76, 1.79, 7.17], [1.02, 5.85, 9.49], [8.49, 0.52, 8.87], [10.02, 3.01, 2.82], [6.11, 3.47, 10.56], [8.18, 9.65, 3.15], [0.07, 8.15, 3.4], [4.94, 1.09, 1.39], [7.66, 5.17, 0.35], [10.0, 8.79, 9.32], [2.68, 4.09, 5.5], [7.86, 1.52, 1.16], [5.47, 4.86, 2.71], [3.41, 1.4, 4.24], [2.15, 4.22, 3.12], [8.96, 7.3, 1.14], [7.1, 7.22, 9.06], [0.6, 0.73, 8.71], [0.14, 5.62, 1.51], [6.41, 0.63, 3.84], [2.57, 9.49, 2.78], [6.04, 8.73, 5.48], [9.95, 6.11, 7.99], [7.9, 4.28, 4.33], [6.78, 0.46, 6.66], [0.39, 0.4, 3.98]], "Y": [[3.67, 5.28, 0.18], [5.65, 3.29, 6.0], [10.3, 2.72, 6.36], [5.18, 10.27, 8.95], [5.68, 8.23, 1.17], [3.61, 6.83, 3.94], [9.72, 3.11, 10.05], [2.64, 9.54, 6.31], [3.87, 6.65, 7.4], [10.64, 0.16, 0.88], [2.35, 8.59, 10.06]]}}, "density": {"method": "The volume that VASP's r²SCAN+rVV10 gave after the learned potential's quench.", "known_error": "It was 4% from the measured density (root mean square) in 45 oxide glasses and dense films.", "g_per_cm3": 3.65}, "thermal_conductivity": {"method": "Calculated by the harmonic theory of Allen and Feldman, in r²SCAN+rVV10 without spin, by our plane-wave PAW DFT code. That relaxed the cell's atoms again at its volume, to 0.003 eV/Å, and found its force constants by perturbation theory, at 500 eV and Γ. They were interpolated to 4×4×4 wavevectors, with the long-ranged forces of the Born charges. A mode's diffusivity sums its couplings to the others by the heat flux, and we gave that sum's delta function a Gaussian's standard deviation of 1.5 meV, which is four spacings of the lower half of the modes. The modes have Bose–Einstein statistics, and the structure is frozen at every temperature. Anharmonicity, the long free paths of sound waves, any electrons' heat and a film's interfaces are left out.", "known_error": "It usually reads low, and it failed its check on films. For about 55 bulk oxide glasses at room temperature, it gave a median 0.8 of the measured value, and 0.65 to 1.1 for eight in ten. About a quarter of those were measured as diffusivities, which we multiplied by our own heat capacities. For 19 oxide and nitride films the median was 0.8 too, but that range was 0.5 to 1.6, and it predicted the changes between one laboratory's films no better than assuming none. In–Zn and In–Ga–Zn oxides read 0.45 to 0.75, and no oxide of Hf or Zr could be checked. Other temperatures are nearly unchecked, and the cold values can be much lower still, as Si₃N₄'s was at 100 K.", "at_300_k_w_per_m_k": 0.926, "along_x_y_and_z_at_300_k_w_per_m_k": [0.935, 0.871, 0.972], "by_temperature_w_per_m_k": {"100 K": 0.39, "150 K": 0.586, "200 K": 0.733, "250 K": 0.843, "300 K": 0.926, "400 K": 1.04, "500 K": 1.11, "600 K": 1.15}}, "dielectric_response": {"method": "Perturbation theory in r²SCAN+rVV10 by our DFT code, on a shifted 2×2×2 mesh, with the ions' part from the harmonic modes at Γ. One soft mode can dominate that part in a cell.", "known_error": "These weren't themselves checked against measurements. In 356 oxide cells both constants were a median 2% above those of a method in VASP, whose static constant erred by about 25% against measured oxides. That one was 1.6 to 1.8 times too high for five of nine films with much La or Zr, and only 0.4 to 0.6 of the four highest measured constants, those of Nb₂O₅, SrTa₂O₆, LaLuO₃ and a bismuth borate.", "electronic_dielectric_constant": 3.88, "static_dielectric_constant": 11.1, "mean_born_charges_e": {"N": -2.46, "O": -2.11, "Si": 3.19, "Y": 3.74}}, "run_times": ["r²SCAN+rVV10 relaxation, perturbation theory with a field and Allen–Feldman sums in our DFT code (100 atoms): 380 s on 16 vCPUs (AMD EPYC)."]}